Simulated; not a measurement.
{"formula": "Ta2FeB2", "space_group": "P4/mbm", "property": "surface energy and work function", "of": {"face": "(2 0 1)", "termination": "B, with Ta at 0.17 Å beneath it as cut"}, "method": {"name": "r²SCAN on a slab", "program": "dft", "known_error": "In our r²SCAN tests on four faces of Fe and Ni, work functions were 0.25 to 1.0 eV too low, and Fe's mean surface energy matched measurement; other magnets' are untested."}, "notes": ["The slab was started in the crystal's magnetic order, and no other was tried at the face.", "The surface stress is rough: in our test on one face of a metal, it went from 0.8 to 1.9 N/m with the mesh and the thickness.", "The moments are sizes, for each element's outermost atoms, however deep those lie. Each is within a sphere whose radius is about 0.4 of its atom's shortest bond, so a change in that bond at the face changes the value by that alone.", "The slab is bare and stoichiometric. A learned potential (PET-OMat) chose its cut and starting positions, from which r²SCAN relaxed it. A reconstruction may have been missed, and no other thickness was tried.", "The values leave out spin–orbit coupling.", "The remaining notes are on the crystal's structure and ground state.", "r²SCAN can give a metal moments that are too large, or that the real one lacks, and can choose the wrong order."], "values": {"surface_energy_J_per_m2": 3.22, "work_function_eV": 4.51, "tensile_surface_stress_averaged_over_directions_N_per_m": 3.7, "outer_atoms_move_out_from_slab_middle_A": {"B": -0.06}, "moment_within_spheres_of_topmost_atoms_μB": {"Fe": 2.23}, "their_moment_within_spheres_in_the_crystal_μB": {"Fe": 2.19}}, "structure": {"cell": {"a": 5.884, "c": 3.252}, "sites": [["Ta", "4g", 0.1811, 0.6811, 0], ["Fe", "2b", 0, 0, 0.5], ["B", "4h", 0.3916, 0.8916, 0.5]], "relaxed_in": "r²SCAN", "starting_structure": "a calculated one from the Materials Project", "slab": {"atoms": 50, "thickness_A": 10.9, "surface_cell": {"a": 5.88, "b": 8.77, "gamma": 90.0}}}, "ground_state": {"method": "r²SCAN", "program": "dft", "energy_above_hull_meV_per_atom": 0, "magnetic_order": "antiferromagnetic"}, "notes_on_the_results": {"notes": ["The cut breaks 23.3 Ta–B (2.39 Å), 19.4 Ta–Ta (3.01 to 3.25 Å), 15.5 Ta–Fe (2.70 Å) and 7.8 Fe–B (2.39 Å) bonds per nm², for the two new faces together."]}, "run_times": {"this_property": ["The learned potential PET-OMat, first guess at the structure, which DFT may not use (10 atoms): 10 s on 4 vCPUs (AMD EPYC).", "The learned potential PET-OMat, screening and relaxations of candidate slabs, 3 runs (at most 96 atoms): from 31 s (1 face) to 80 s (11 faces) on 16 vCPUs (Intel Xeon), summing to 2.5 min.", "r²SCAN relaxation in a fixed cell, 5 runs (spin-polarised, cell with vacuum): from 63 s (20 atoms, 84 k-points, 5 steps) to 3.4 min (60 atoms, 30 k-points, 6 steps) on 16 vCPUs (AMD EPYC), summing to 10 min.", "r²SCAN single point, 10 runs (spin-polarised): from 29 s (10 atoms, 1,904 k-points) to 3.6 min (60 atoms, 63 k-points, cell with vacuum) on 16 vCPUs (AMD EPYC), summing to 15 min.", "Together these used 7.3 vCPU-hours.", "These runs were for 5 cuts of its faces together."]}}